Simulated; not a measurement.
{"formula": "VFeAs2", "space_group": "Pmn2_1", "property": "plasma frequency and Fermi velocity", "method": {"name": "r²SCAN", "program": "The DFT code and BoltzTraP2 26.3.1", "known_error": "In our tests on 28 metals, its plasma frequencies missed the measured ones by 13% in the median and were mostly too high, most of all in the magnets Fe and FeSn, at 1.7 and 2.6 times the measured."}, "notes": ["BoltzTraP2 interpolated the bands from 743 irreducible k-points. The sums over the Fermi surface are at 300 K, without spin–orbit coupling. The plasma frequency is Drude's, unscreened. All electrons are taken to have one mean free path λ, which isn't calculated. Correlations that make electrons heavier are left out.", "These are the figures of the magnetic order that is given, and can change much with that order.", "The remaining notes are on the crystal's structure and ground state.", "r²SCAN puts the magnetic metals Cr, Fe and Co too low in energy beside many of their compounds, so one that has been made can seem unstable, most of all where that element is among its competing phases.", "r²SCAN can give a metal moments that are too large, or that the real one lacks, and can choose the wrong order."], "caution": "Some of these results are doubtful; see the notes after them.", "structure": {"cell": {"a": 3.379, "b": 5.675, "c": 6.216}, "sites": [["V", "2a", 0, 0.2444, 0], ["Fe", "2a", 0, 0.7505, 0.1101], ["As", "2a", 0, 0.0578, 0.3779], ["As", "2a", 0, 0.5404, 0.7215]], "relaxed_in": "r²SCAN", "starting_structure": "a calculated one from the Open Quantum Materials Database"}, "values": {"plasma_frequency_eV": 1.37, "rms_fermi_velocity_1e5_m_per_s": 2.09, "resistivity_times_mean_free_path_1e-16_ohm_m2": 60.3, "lowest_plasma_frequency_eV": 1.25, "highest_plasma_frequency_eV": 1.49, "resistivity_times_mean_free_path_along_best_axis_1e-16_ohm_m2": 51.7, "resistivity_times_mean_free_path_along_worst_axis_1e-16_ohm_m2": 76.5, "spin_polarisation_of_current_percent": -20}, "ground_state": {"method": "r²SCAN", "program": "dft", "energy_above_hull_meV_per_atom": 26, "magnetic_order": "ferromagnetic"}, "notes_on_the_results": {"notes": ["The plasma frequency is 1.49 eV along c, 1.36 along a and 1.25 along b, with a root mean square of 1.37.", "The resistivity times λ is 51.7 × 10⁻¹⁶ Ω m² along c, 57.6 along a and 76.5 along b, with a harmonic mean of 60.3.", "The mean plasma frequency is 0.87 eV for the majority spin and 1.06 eV for the minority spin, which add in squares. In these sums the two spins have 0.05 and 0.19 states per eV and atom, with root-mean-square velocities of 2.85 and 1.83 × 10⁵ m/s. With one relaxation time, the current's spin polarisation is 20%, in favour of the minority spin.", "In this method it has few carriers, whose number rests on a slight overlap of the bands, so these figures are only rough."]}, "run_times": {"this_property": ["r²SCAN single point with band energies, 5 runs (8 atoms, 896 k-points, spin-polarised): from 30 s (bands at 117 k-points) to 74 s (bands at 320 k-points) on 16 vCPUs, summing to 3.9 min.", "BoltzTraP2, band interpolation and Boltzmann transport, 3 runs (8 atoms, 9 bands): from 4 s (117 irreducible k-points) to 5 s (743 irreducible k-points) on 4 vCPUs (AMD EPYC), summing to 13 s.", "Together these used 63 vCPU-minutes."]}}